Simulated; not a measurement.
{"formula": "NdCo12B6", "space_group": "R-3m", "property": "surface energy and work function", "of": {"face": "(1 1 -2 0)", "terminations": ["3 Co, with 2 Co at 0.44 Å beneath it as cut", "NdCo2B2, with 3 Co at 1.28 Å beneath it as cut"]}, "method": {"name": "r²SCAN on a slab", "program": "our DFT code", "known_error": "In our r²SCAN tests on four faces of Fe and Ni, work functions were 0.25 to 1.0 eV too low, and Fe's mean surface energy matched measurement; other magnets' are untested."}, "notes": ["The slab was started in the crystal's magnetic order, and no other was tried at the face.", "The surface stress is rough: in our test on one face of a metal, it went from 0.8 to 1.9 N/m with the mesh and the thickness.", "The moments are sizes, for each element's outermost atoms, however deep those lie. Each is within a sphere whose radius is about 0.4 of its atom's shortest bond, so a change in that bond at the face changes the value by that alone.", "The cut breaks 27.5 Co–Co (2.44 to 2.57 Å), 20.0 Co–B (2.02 to 2.10 Å), 20.0 Nd–Co (3.11 to 3.23 Å) and 5.0 Nd–B (3.03 Å) bonds per nm², for the two new faces together.", "The slab's two sides differ, so its energy and stress are their means, and any pair of numbers is in the order of the terminations.", "The slab is bare and stoichiometric. A learned potential (PET-OMat) chose its cut and starting positions, from which r²SCAN relaxed it, with its middle held. A reconstruction may have been missed, and no other thickness was tried.", "The remaining notes are on the crystal's structure and ground state.", "Nd is calculated as trivalent, with its 4f electrons held in the core, so their moment and levels are left out. Its PAW file is pslibrary's, regenerated with an added f projector that was set by agreement with VASP.", "r²SCAN can give a metal moments that are too large, or that the real one lacks, and can choose the wrong order."], "structure": {"cell": {"a": 9.386, "c": 7.391}, "sites": [["Nd", "3a", 0, 0, 0], ["Co", "18g", 0.3666, 0, 0.5], ["Co", "18h", 0.0914, 0.9086, 0.3694], ["B", "18h", 0.1479, 0.8521, 0.6227]], "relaxed_in": "r²SCAN", "starting_structure": "a calculated one from the Materials Project", "slab": {"atoms": 57, "thickness_A": 14.1, "surface_cell": {"a": 5.95, "b": 7.32, "gamma": 113.3}}}, "values": {"mean_surface_energy_J_per_m2": 2.6, "work_function_eV": [4.53, 3.8], "mean_tensile_surface_stress_averaged_over_directions_N_per_m": 1.2, "outer_atoms_move_out_from_slab_middle_A": [{"Co": {"least": -0.1, "greatest": 0.03}}, {"Co": -0.01, "Nd": -0.22, "B": -0.1}], "moment_within_spheres_of_topmost_atoms_μB": [{"Co": 1.75}, {"Co": 1.62}], "their_moment_within_spheres_in_the_crystal_μB": [{"Co": {"least": 0.47, "greatest": 1.35}}, {"Co": 1.35}]}, "ground_state": {"method": "r²SCAN", "program": "our DFT code", "energy_above_hull_meV_per_atom": 0, "magnetic_order_without_4f_moments": "ferromagnetic"}, "run_times": {"this_property": ["The learned potential PET-OMat, first guess at the structure, which DFT may not use (19 atoms): 9 s on 4 vCPUs (AMD EPYC).", "The learned potential PET-OMat, screening and relaxations of candidate slabs, 4 runs: from 42 s (at most 96 atoms, 1 face) to 3.5 min (at most 96 atoms, 10 faces) on 16 vCPUs (AMD EPYC), summing to 8.2 min.", "Our DFT code, r²SCAN relaxation in a fixed cell, 3 runs (spin-polarised, cell with vacuum): from 3.3 min (38 atoms, 49 k-points, 8 steps) to 9.0 min (76 atoms, 20 k-points, 11 steps) on 16 vCPUs, summing to 20 min.", "Our DFT code, r²SCAN relaxation in a fixed cell (57 atoms, 25 k-points, spin-polarised, cell with vacuum, 7 steps): 13 s on one H100 GPU.", "Our DFT code, r²SCAN single point, 6 runs (spin-polarised): from 82 s (19 atoms, 1,200 k-points) to 6.3 min (57 atoms, 80 k-points, cell with vacuum) on 16 vCPUs, summing to 25 min.", "Our DFT code, r²SCAN single point (19 atoms, 1,120 k-points, spin-polarised): 7 s on one H100 GPU.", "Our DFT code, r²SCAN single point (19 atoms, 1,216 k-points, spin-polarised): 8.7 min on 4 vCPUs (Intel Xeon Platinum 8488C).", "Together these used 15 vCPU-hours and 20 s of an H100.", "These runs were for 4 cuts of its faces together."]}}